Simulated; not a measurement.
{"formula": "Cu2AgAu", "space_group": "Fm-3m", "property": "orbital make-up of the electronic states", "method": {"name": "r²SCAN, with Löwdin's projections of the states", "program": "our DFT code", "known_error": "In our tests on 61 crystals, our DFT code and VASP agreed within 0.05 eV on a centre and 1 point on a share nine times in ten, but another choice of orbitals often changes a share by 10 to 60% of itself, and typically moves a centre by 0.1 eV, or by 0.3 for an early metal's d and 0.7 for a metal's p."}, "notes": ["Our DFT code projects the states on free atoms' orbitals, made orthogonal by Löwdin's method, and our own script averages over energy, so counts and shares are approximate.", "A shell's centre is the mean energy of the middle 80% of its filled states, over all its element's atoms, and its marks are the means around their 10% and 90% points. Its count includes its share of the bonds, so a formally empty shell has one too.", "Energies are from the Fermi level, and states are counted down to −12 eV. A shell may have gaps between its marks, so its centre is a mean and needn't be a level. Weight in a distant band can pull a mark far out, and the centre too.", "Densities of states are of both spins, and are converged to about 5%, except beside narrow peaks and in dips. Those at the Fermi level are averaged over about 0.1 eV, so beside a steep edge they take in its tail.", "These states are calculated without spin–orbit coupling, which would split Au 5d."], "caution": "Some of these results are doubtful; see the notes after them.", "values": {"filled_shells": {"Cu 3d": {"electrons_per_atom": 9.8, "centre_eV": -2.52, "lower_mark_eV": -4.5, "upper_mark_eV": -1.8}, "Ag 4d": {"electrons_per_atom": 9.9, "centre_eV": -5.06, "lower_mark_eV": -6.3, "upper_mark_eV": -3.0}, "Au 5d": {"electrons_per_atom": 9.8, "centre_eV": -4.86, "lower_mark_eV": -6.2, "upper_mark_eV": -2.4}}, "states_at_the_fermi_level_per_eV_per_atom": 0.28, "mean_states_per_eV_per_atom_in_ranges_from_the_fermi_level": {"−1.5 to 0 eV": 0.3, "−0.3 to 0 eV": 0.29, "0 to 0.3 eV": 0.28, "0 to 1.5 eV": 0.26}, "shares_at_the_fermi_level_percent": {"Cu 3d": 17, "Au 5d": 7, "Ag 4d": 4, "the rest": 72}, "states_at_the_fermi_level_per_eV_per_atom_of_its_element": {"Cu 3d": 0.094, "Ag 4d": 0.049, "Au 5d": 0.073}}, "structure": {"cell": {"a": 6.134}, "sites": [["Cu", "8c", 0.25, 0.25, 0.25], ["Ag", "4a", 0, 0, 0], ["Au", "4b", 0.5, 0.5, 0.5]], "relaxed_in": "r²SCAN", "starting_structure": "a calculated one from the Alexandria database"}, "ground_state": {"method": "r²SCAN", "program": "our DFT code", "energy_above_hull_meV_per_atom": 63, "magnetic_order": "none"}, "notes_on_the_results": {"notes": ["Within 1.5 eV of the Fermi level the density of states, per eV and atom and averaged over about 0.1 eV, is highest (0.40) at the lower end of that range. Within 1.5 eV of the Fermi level it is lowest (0.24) at the upper end of that range.", "The rest of the states lies in shells that aren't named, such as most elements' outer s, or in no orbital, as between the atoms. At the Fermi level it is so large that the named shells are a poor description. Most metals' empty p shells aren't projected on, so their neighbours' counts and shares take in part of that weight."]}, "run_times": {"this_property": ["Our DFT code, r²SCAN single point with density of states (4 atoms, 10×10×10 k-mesh, 19×19×19 k-mesh for the density of states): 16 s on 4 vCPUs (Intel Xeon)."]}}